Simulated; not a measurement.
{"formula": "WCoP2", "space_group": "P6_3/mmc", "property": "electron–phonon coupling and superconductivity", "method": {"name": "Harmonic phonons and their coupling to the electrons by linear response in r²SCAN, without spin–orbit coupling, and then the isotropic Eliashberg equations, with an assumed μ* of 0.13, the conventional value (arXiv:cond-mat/9604124), which we take at the phonons' root mean square energy", "program": "dft", "known_error": "In our tests on 39 superconductors it gave 0.3 to 5.5 times the measured transition temperature, and typically 1.3 times, on 20 its λ was typically 1.5 times the value inferred from experiment, and a few metals that hardly superconduct, or don't, got transitions of up to 12 K."}, "notes": ["The mesh of phonons stands for a supercell 11 Å wide. The electrons' smearing of 0.4 eV, with which the phonons were calculated, can hide a weak charge-density wave. For the sums over the Fermi surface, the phonons and their coupling were interpolated onto a much denser mesh.", "Spin–orbit coupling is left out, which may matter with W.", "Our own script gets the gap at 0 K, which is Δ and not 2Δ, from the isotropic transition by Mitrović's fit, the coherence length from that gap, and the penetration depth from λ and the plasma energy, as means over directions for a crystal without defects."], "caution": "Some of these results are doubtful; see the notes after them.", "structure": {"cell": {"a": 3.29, "c": 11.154}, "sites": [["W", "2b", 0, 0, 0.25], ["Co", "2a", 0, 0, 0], ["P", "4f", "1/3", "2/3", 0.1086]], "relaxed_in": "r²SCAN", "starting_structure": "a calculated one from the Open Quantum Materials Database"}, "values": {"electron_phonon_coupling_lambda": 0.45, "lambda_by_the_element_that_moves": {"W": 0.18, "Co": 0.12, "P": 0.16}, "three_lowest_branches_share_of_lambda_percent": 32, "most_strongly_coupled_share_of_the_zone_that_gives_half_of_lambda_percent": 41, "superconducting_temperature_K": 0.96, "superconducting_temperature_at_other_mu_star_K": {"0.10": 1.9, "0.16": 0.42}, "superconducting_temperature_anisotropic_K": 1.2, "superconducting_temperature_by_mcmillans_formula_K": 1.1, "superconducting_temperature_by_allen_and_dynes_formula_K": 1.1, "superconducting_gap_meV": 0.15, "gap_spread_percent": 61, "london_penetration_depth_nm": 53, "coherence_length_nm": 450, "sommerfeld_coefficient_with_phonon_enhancement_mJ_per_K2_per_mol_of_formula_units": 6.6, "states_of_both_spins_at_fermi_level_per_eV_per_atom": 0.48, "plasma_energy_eV": 4.5, "root_mean_square_fermi_speed_1e6_m_per_s": 0.46, "coupling_weighted_logarithmic_mean_phonon_energy_meV": 23, "coupling_weighted_root_mean_square_phonon_energy_meV": 29, "lambda_times_mean_square_phonon_energy_meV2": 380, "phonon_energy_below_which_half_of_lambda_lies_meV": 20, "highest_phonon_energy_meV": 54}, "ground_state": {"method": "r²SCAN", "program": "dft", "energy_above_hull_meV_per_atom": 0, "magnetic_order": "none"}, "notes_on_the_results": {"notes": ["The anisotropic transition temperature is from equations that let the gap vary over the Fermi surface, and follow the density of states away from the Fermi level. At a quarter of that temperature, the middle 90% of the states at the Fermi level have gaps of 0.12 to 0.23 meV, a spread of 61% of their mean.", "With an eighth of the points on the mesh for the Fermi surface, λ comes out within 1%, and the transition within 0.1 K. The full mesh's density of states is within 3% of the converged one. The phonons' own mesh wasn't refined. At q = (0, 0, 0.5) and q = (0.5, 0, 0.5) in the reciprocal axes of the cell that is given, where a distortion would double the primitive cell, the phonons are merely interpolated, so an instability there could be missed."]}, "run_times": {"this_property": ["r²SCAN single point, 2 runs (8 atoms): 3 s (98 k-points) and 20 s (1,125 k-points) on 4 vCPUs.", "r²SCAN relaxation (8 atoms, 484 k-points, 2 steps): 4 s on 4 vCPUs (AMD EPYC).", "r²SCAN DFPT electron–phonon coupling with its ground state, Boltzmann resistivity and Eliashberg equations (8 atoms, 432 k-points, 16-point q-mesh, 8,192-point fine k- and q-mesh): 11 min on 60 vCPUs (Intel Xeon).", "Together these used 11 vCPU-hours."]}}